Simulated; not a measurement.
{"formula": "AgCuCo2F8", "space_group": "Cmmm", "property": "orbital make-up of the electronic states", "method": {"name": "r²SCAN+U (U = 2.3 eV on Co), with Löwdin's projections of the states", "program": "our DFT code", "known_error": "In our tests on eleven compounds of Cr to Ni, VASP's U, which acts on other orbitals than our DFT code's, gave the d states 1 to 9 points more of the valence edge, in one made the lowest empty state another band's, and moved the d states' centre up by up to 0.4 eV and the anion's p down by up to 0.6 in the five where those were compared, while another choice of orbitals often changes a share by 10 to 60% of itself."}, "notes": ["Our DFT code projects the states on free atoms' orbitals, made orthogonal by Löwdin's method, and our own script averages over energy, so counts and shares are approximate.", "A shell's centre is the mean energy of the middle 80% of its filled states, over all its element's atoms, and its marks are the means around their 10% and 90% points. Its count includes its share of the bonds, so a formally empty shell has one too.", "What a shell has below the lowest energy that is counted, as in the 2s bands of N, O and F, is left out, so its count can be short.", "Energies are from the Fermi level, and states are counted down to −12 eV. A shell may have gaps between its marks, so its centre is a mean and needn't be a level. Weight in a distant band can pull a mark far out, and the centre too.", "The U lowers the filled states of the shell that it acts on and raises the empty ones, so these figures depend on its size.", "Densities of states are of both spins, and are converged to about 5%, except beside narrow peaks and in dips. Those at the Fermi level are averaged over about 0.1 eV, so beside a steep edge they take in its tail.", "The rest of the states lies in shells that aren't named, such as most elements' outer s, or in no orbital, as between the atoms. Most metals' empty p shells aren't projected on, so their neighbours' counts and shares take in part of that weight.", "The remaining notes are on the crystal's structure and ground state.", "r²SCAN+U can choose the wrong magnetic order, or give one to a crystal that really has none."], "caution": "The crystal's structure or ground state is in some doubt; see the notes after the results.", "structure": {"cell": {"a": 6.662, "b": 6.774, "c": 6.531}, "sites": [["Ag", "2a", 0, 0, 0], ["Cu", "2d", 0, 0, 0.5], ["Co", "4l", 0, 0.5, 0.2595], ["F", "4i", 0, 0.3204, 0], ["F", "4j", 0, 0.3066, 0.5], ["F", "8o", 0.2002, 0, 0.2867]], "relaxed_in": "r²SCAN+U (U = 2.3 eV on Co)", "starting_structure": "a calculated one from the Alexandria database"}, "values": {"filled_shells": {"Ag 4d": {"electrons_per_atom": 9.5, "centre_eV": -2.21, "lower_mark_eV": -5.0, "upper_mark_eV": -0.7}, "Cu 3d": {"electrons_per_atom": 9.0, "centre_eV": -3.13, "lower_mark_eV": -6.0, "upper_mark_eV": -1.5}, "Co 3d": {"electrons_per_atom": 7.1, "centre_eV": -2.73, "lower_mark_eV": -5.9, "upper_mark_eV": -0.7}, "F 2p": {"electrons_per_atom": 5.7, "centre_eV": -4.47, "lower_mark_eV": -6.3, "upper_mark_eV": -2.1}}, "states_at_the_fermi_level_per_eV_per_atom": 0.32, "mean_states_per_eV_per_atom_in_ranges_from_the_fermi_level": {"−1.5 to 0 eV": 0.5, "−0.3 to 0 eV": 0.25, "0 to 0.3 eV": 0.27, "0 to 1.5 eV": 0.11}, "shares_at_the_fermi_level_percent": {"Cu 3d": 37, "F 2p": 30, "Ag 4d": 27, "Co 3d": 4, "the rest": 2}, "states_at_the_fermi_level_per_eV_per_atom_of_its_element": {"Ag 4d": 1.04, "Cu 3d": 1.44, "Co 3d": 0.08, "F 2p": 0.15}}, "ground_state": {"method": "r²SCAN+U", "program": "our DFT code", "energy_above_hull_meV_per_atom": 33, "magnetic_order": "ferrimagnetic"}, "notes_on_the_results": {"notes": ["Within 1.5 eV of the Fermi level the density of states, per eV and atom and averaged over about 0.1 eV, is highest (0.95) at −0.65 eV. It stays above half of that from −0.83 to −0.43 eV. Within 1.5 eV of the Fermi level it is lowest (0.000) at the upper end of that range.", "The remaining notes are on the crystal's structure and ground state.", "The electrons with a U may settle in several states, and this is the lowest that a search found in this cell.", "The ground state's Fermi level lies about 0.3 eV below a gap of about 0.3 eV, with 1 hole between them for every 12 atoms.", "The crystal comes out as a metal with its U, which suits insulators: a U favours moments, and an order of charges or orbitals that would open a gap can be missed."]}, "run_times": {"this_property": ["Our DFT code, r²SCAN+U single point with density of states (12 atoms, 384 k-points, 1,960-point k-mesh for the density of states, spin-polarised): 65 s on 16 vCPUs (AMD EPYC)."]}}